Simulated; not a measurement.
{"formula": "NiIrCu2", "space_group": "C2/m", "property": "electric field gradients and quadrupole couplings", "method": {"name": "r²SCAN", "program": "our DFT code", "known_error": "These runs use's own PAW data, which differ from the ground state's."}, "notes": ["The gradients are for atoms at rest. Vzz is the tensor's principal value of largest size. A coupling is the size of eQVzz/h, for the isotope's tabulated quadrupole moment Q (Stone, IAEA, INDC(NDS)-0833, 2021).", "Spin–orbit coupling is left out, which can move the gradients at and beside Ir. In our tests it moved some heavy elements' by next to nothing, and Bi's in Bi₂Se₃ by over half."], "caution": "Some of these results are doubtful; see the notes after them.", "structure": {"cell": {"a": 8.603, "b": 2.564, "c": 4.439, "beta": 100.91}, "sites": [["Ni", "2a", 0, 0, 0], ["Ir", "2d", 0, 0.5, 0.5], ["Cu", "4i", 0.2523, 0, 0.7569]], "relaxed_in": "r²SCAN", "starting_structure": "a calculated one from the Alexandria database"}, "values": {"sites": {"Ni": {"Vzz_1e21_V_per_m2": -5.24, "asymmetry": 0.13, "isotope": "61Ni", "quadrupole_coupling_size_MHz": 20.5, "highest_NQR_line_MHz": 10.3}, "Ir": {"Vzz_1e21_V_per_m2": 6.41, "asymmetry": 0.73, "Vzz_axis": "along b (towards a neighbouring Ir)", "isotope": "191Ir", "quadrupole_coupling_size_MHz": 127, "highest_NQR_line_MHz": 68.6}, "Cu": {"Vzz_1e21_V_per_m2": 1.51, "asymmetry": 0.8, "isotope": "63Cu", "quadrupole_coupling_size_MHz": 8.04, "highest_NQR_line_MHz": 4.43}}}, "ground_state": {"method": "r²SCAN", "program": "our DFT code", "energy_above_hull_meV_per_atom": 70, "magnetic_order": "none"}, "notes_on_the_results": {"notes": ["At Ir, a coarser mesh of k-points changes the gradient by 7%.", "By Löwdin's projections in our DFT code, Ir's d orbitals hold 8.11 electrons, and dxy + dx²−y² − (dxz + dyz)/2 − dz² is +0.35, with z along the axis of Vzz. These counts move charge from anions to cations, so they compare only between sites with like neighbours, and to about 0.03 electron. A positive imbalance makes Vzz more positive, but uneven p orbitals, which aren't counted, often outweigh it.", "The gradient at Ir is less sure than the known error says.", "The gradient at Ni is less sure than the known error says. In our repeats of gradients over 0.3 × 10²¹ V/m² that passed our other checks, our DFT code's and VASP's sizes differed by over a quarter at 17 of 48 sites of Ni, against 4% of the sites of most other elements.", "At Ni and Cu, a coarser mesh of k-points may change the gradient by up to a quarter, or by 0.04 × 10²¹ V/m² where it is small."]}, "run_times": {"this_property": ["Our DFT code, r²SCAN single point with electric field gradients (4 atoms, 21,296 k-points): 77 s on 16 vCPUs (Intel Xeon).", "Our DFT code, r²SCAN single point with electric field gradients on a coarser k-mesh as a check (4 atoms, 8,192 k-points): 2.4 min on 4 vCPUs (Intel Xeon).", "Our DFT code, r²SCAN single point (4 atoms, 5,184 k-points): 21 s on 16 vCPUs (AMD EPYC).", "Together these used 36 vCPU-minutes."]}}